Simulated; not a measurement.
{"material": "amorphous SiO₂/largely crystalline HfO₂ with an oxide layer of 75% Sc and 25% Ta", "family": "dipole layers between amorphous silica and largely crystalline hafnia", "design": {"dopant": "Ta", "codopant": "Sc", "share": 75}, "added_cations_1e14_per_cm2": {"Sc": 5.44, "Ta": 1.81}, "method": "Learned potentials made this structure. NEP89 quenched the two films, and PET-MAD relaxed them, and then, with every mass set to 25 u, melted the middle of the stack at 5000 K, held it at 3200 K for 4.5 ps, cooled it to 1400 K in 9 ps and then to 100 K, and relaxed it. r²SCAN at 500 eV (PAW, Γ point, dipole correction) then relaxed it for up to 12 steps, towards 0.12 eV/Å. Atoms tagged 0 stayed where the potentials put them, and those tagged 2 moved as one body. The undoped stacks' and crystalline oxides' values were calculated beforehand in the DFT code, with the same PAW files. A threshold shift is the vacuum step of a blank, which is the same stack with a layer of HfO₂, less this stack's.", "check_against_measurements": "This method missed its check: for six elements, differences between mean shifts were 0.32 V off, where 0.25 was allowed and predicting no change gives 0.44. That supports a large change's direction, and not its size. The other quantities are unchecked. Measured with Sc alone, in other stacks: −0.05 V for a whole film of its oxide, with fixed charge taken out (Adachi et al., ECS Transactions 11(4), 157, 2007).", "limits": "There is no silicon channel, gate metal or fixed charge, and the layer was put at the interface by hand. The potentials have no explicit long-range electrostatics. PET-MAD's energies favour large dipoles more than r²SCAN's do, so it probably exaggerates differences between layers. The slab's free faces can set its gap. The melt's height is fixed by an assumed volume for each oxide, which the added thickness mostly repeats.", "note": "This is one small glass. Its step scatters from glass to glass by 0.6 to 1.2 V, depending on the layer, so only the mean of many is a prediction. A state's shares are as the DFT code divides it among the atoms, and another division would give other shares.", "zero_of_the_shifts": "The blank only adds HfO₂ to HfO₂, which should shift nothing, yet its vacuum step lies 0.26 ± 0.05 V from that of the stack with no layer, for an unknown cause. So the zero of these shifts is unsure by about that much, and those from the blank were mostly more negative than the measured ones. This layer's mean shift is negative from the blank and positive from the stack with no layer, so the calculation doesn't show which way it moves a threshold.", "threshold_shift_of_all_cells_V": {"mean": -0.131, "standard_error": 0.081, "cells": 126, "mean_from_the_stack_with_no_layer": 0.129}, "r2SCAN": {"vacuum_step_hafnia_less_silica_eV": -1.719, "slab_gap_eV": 4.164, "highest_filled_state_shares": {"O": 0.95, "Si": 0.01, "Hf": 0.02, "Sc": 0.02, "Ta": 0.0}, "lowest_empty_state_shares": {"O": 0.36, "Si": 0.0, "Hf": 0.39, "Sc": 0.16, "Ta": 0.09}, "threshold_shift_V": 0.429, "largest_force_left_eV_per_angstrom": 0.279, "dopants": {"Sc": {"effective_coordination_number": 4.75, "oxygen_bond_angstrom": 2.083, "share_of_its_oxygens_on_Si": 0.27, "share_of_its_oxygens_on_Hf": 0.55}, "Ta": {"effective_coordination_number": 4.78, "oxygen_bond_angstrom": 1.927, "share_of_its_oxygens_on_Si": 0.0, "share_of_its_oxygens_on_Hf": 0.6}}, "Si_O_Si_bridges": 46, "oxygens_on_one_Si": 5, "O_O_bonds": 0}, "structure_from_the_learned_potentials": {"cell_angstrom": [10.5, 10.5, 29.0], "elements": "O O O Si O Si Si Si Si O O O Si O O Si O O Si O Si O O Si O Si O Si O Si O O O O O Si O O Si O Si O O O O O O Si O O O O O O O Si O Si Si Si Si O Si O O O O O Si O O O O Hf O Hf Hf O O O O O O O O O Hf Hf O O O Hf O Hf O O O O Hf O Hf O O O Hf O Hf Hf O O O O Hf Hf Hf O Hf Hf O Hf O O O Hf Hf Hf O O O Hf O Hf O O O O O O O O Hf O O O Sc O Sc Sc O O O Ta O O O O Sc O Sc O O Sc O O O Ta", "tags": "1010011110010111110000110000100011111101010100100001000111101011010101002212212212222111212111222221221121112122122111121111221212211121211112221111111111111111111111", "positions_angstrom": [[2.915, 5.541, 10.181], [8.64, 5.703, 7.574], [2.262, 9.837, 9.138], [5.654, 4.928, 6.764], [6.681, 10.021, 8.874], [5.998, 0.985, 9.185], [0.245, 5.477, 13.335], [2.49, 6.568, 11.384], [1.705, 4.831, 9.314], [6.353, 4.644, 8.211], [8.553, 8.902, 7.456], [0.716, 4.244, 14.232], [1.719, 0.686, 8.555], [8.163, 0.626, 11.998], [7.198, 6.106, 11.662], [9.126, 9.871, 11.607], [4.56, 0.827, 9.947], [0.238, 2.19, 12.267], [2.967, 1.622, 5.986], [2.766, 3.223, 5.675], [8.082, 9.222, 8.953], [2.188, 3.916, 8.044], [7.623, 7.844, 9.735], [1.326, 2.39, 11.121], [8.873, 7.211, 5.427], [7.969, 4.474, 8.421], [9.904, 9.843, 5.415], [2.728, 4.519, 6.629], [9.548, 8.12, 16.22], [0.227, 0.651, 5.956], [0.451, 7.987, 6.796], [4.494, 1.259, 5.492], [9.448, 5.096, 12.426], [9.224, 9.848, 9.973], [8.49, 4.571, 9.931], [2.779, 8.376, 9.36], [1.145, 1.469, 9.811], [6.032, 8.495, 11.867], [8.563, 2.838, 6.033], [2.873, 2.002, 11.65], [8.208, 5.837, 6.003], [6.861, 1.835, 10.257], [2.876, 1.287, 7.58], [5.468, 1.358, 12.408], [8.455, 3.114, 7.647], [5.592, 3.574, 5.899], [0.016, 6.736, 14.331], [9.53, 8.482, 6.242], [0.432, 0.506, 7.572], [6.58, 5.996, 5.956], [1.726, 0.815, 5.294], [1.821, 7.808, 10.559], [4.114, 5.325, 6.89], [0.811, 6.047, 8.583], [7.326, 1.817, 5.618], [7.318, 7.66, 11.315], [3.794, 9.938, 12.037], [4.118, 0.964, 11.503], [4.455, 8.522, 11.549], [1.43, 6.865, 7.331], [7.026, 1.903, 11.972], [1.761, 5.754, 6.18], [8.156, 4.797, 11.503], [1.066, 3.872, 10.443], [8.563, 4.352, 5.347], [3.737, 7.22, 12.211], [5.712, 1.647, 7.731], [4.292, 8.369, 9.937], [5.797, 2.002, 6.16], [8.538, 8.412, 12.115], [2.737, 7.598, 7.961], [9.898, 2.016, 5.652], [8.162, 3.06, 21.893], [9.636, 10.059, 23.277], [4.057, 0.526, 19.299], [9.637, 3.059, 23.278], [1.798, 8.308, 22.174], [6.961, 8.385, 20.109], [0.431, 4.807, 23.645], [2.911, 6.558, 21.89], [0.216, 0.188, 15.416], [5.632, 6.56, 21.696], [8.49, 1.31, 23.706], [3.239, 4.809, 23.704], [8.16, 6.562, 21.894], [0.613, 2.646, 17.534], [9.528, 1.118, 16.992], [2.79, 6.975, 18.952], [0.431, 8.309, 23.648], [1.651, 8.69, 14.929], [5.631, 10.059, 21.696], [5.742, 9.948, 19.516], [4.481, 8.056, 19.505], [10.253, 6.231, 19.721], [0.385, 3.058, 21.689], [5.679, 1.308, 23.653], [2.913, 3.059, 21.889], [8.491, 8.311, 23.706], [4.385, 3.058, 23.28], [9.503, 8.069, 19.768], [7.048, 1.31, 22.181], [3.238, 1.31, 23.703], [4.373, 5.654, 18.384], [2.172, 1.731, 14.69], [7.05, 4.81, 22.18], [4.088, 10.02, 15.045], [6.033, 6.675, 19.391], [2.169, 10.265, 19.115], [0.382, 10.058, 21.691], [6.888, 4.898, 19.97], [0.383, 6.559, 21.691], [8.492, 4.812, 23.705], [9.321, 10.007, 19.796], [7.046, 8.31, 22.183], [1.8, 4.807, 22.174], [5.558, 10.009, 17.498], [7.459, 2.96, 19.292], [4.6, 1.542, 17.42], [8.064, 2.544, 17.424], [4.382, 10.058, 23.281], [0.843, 6.622, 18.138], [9.395, 4.446, 19.407], [1.512, 4.949, 20.011], [1.457, 3.316, 15.785], [1.799, 1.309, 22.174], [9.636, 6.559, 23.277], [1.867, 8.428, 20.038], [5.68, 4.808, 23.65], [7.454, 1.895, 13.769], [4.383, 6.558, 23.28], [5.634, 3.058, 21.696], [7.78, 8.809, 16.691], [2.624, 0.455, 17.181], [9.596, 2.52, 15.406], [3.238, 8.309, 23.702], [8.214, 10.152, 18.163], [0.43, 1.31, 23.645], [6.945, 1.074, 20.085], [5.642, 2.771, 18.467], [9.37, 1.746, 19.553], [0.417, 3.047, 19.521], [2.91, 10.059, 21.89], [8.159, 10.06, 21.893], [5.678, 8.309, 23.655], [6.263, 0.236, 14.549], [10.278, 10.037, 12.736], [10.2, 8.792, 14.415], [4.772, 8.397, 16.234], [5.976, 4.392, 15.968], [6.588, 7.375, 17.599], [1.468, 5.886, 12.369], [4.321, 4.975, 16.564], [2.218, 5.211, 16.25], [0.27, 10.318, 18.387], [4.358, 6.55, 15.611], [1.643, 1.422, 20.067], [1.22, 7.045, 16.188], [5.785, 1.642, 15.809], [7.324, 2.935, 15.565], [8.184, 0.112, 15.606], [2.819, 8.068, 17.328], [9.646, 1.425, 13.715], [6.452, 8.772, 15.162], [7.344, 3.519, 12.017], [3.473, 3.126, 16.625], [2.267, 0.002, 15.387]]}, "structure_after_r2SCAN": {"cell_angstrom": [10.5, 10.5, 29.0], "elements": "O O O Si O Si Si Si Si O O O Si O O Si O O Si O Si O O Si O Si O Si O Si O O O O O Si O O Si O Si O O O O O O Si O O O O O O O Si O Si Si Si Si O Si O O O O O Si O O O O Hf O Hf Hf O O O O O O O O O Hf Hf O O O Hf O Hf O O O O Hf O Hf O O O Hf O Hf Hf O O O O Hf Hf Hf O Hf Hf O Hf O O O Hf Hf Hf O O O Hf O Hf O O O O O O O O Hf O O O Sc O Sc Sc O O O Ta O O O O Sc O Sc O O Sc O O O Ta", "tags": "1010011110010111110000110000100011111101010100100001000111101011010101002212212212222111212111222221221121112122122111121111221212211121211112221111111111111111111111", "positions_angstrom": [[2.877, 5.564, 10.201], [8.64, 5.703, 7.574], [2.368, 9.889, 9.122], [5.654, 4.928, 6.764], [6.681, 10.021, 8.874], [6.015, 0.981, 9.168], [0.231, 5.359, 13.213], [2.401, 6.646, 11.33], [1.694, 4.829, 9.315], [6.353, 4.644, 8.211], [8.553, 8.902, 7.456], [1.059, 4.138, 13.801], [1.719, 0.686, 8.555], [7.94, 0.412, 12.05], [7.148, 6.096, 11.649], [9.062, 9.809, 11.6], [4.581, 0.874, 9.934], [0.111, 2.108, 12.144], [2.967, 1.622, 5.986], [2.766, 3.223, 5.675], [8.082, 9.222, 8.953], [2.188, 3.916, 8.044], [7.61, 7.846, 9.732], [1.28, 2.376, 11.097], [8.873, 7.211, 5.427], [7.969, 4.474, 8.421], [9.904, 9.843, 5.415], [2.728, 4.519, 6.629], [9.292, 8.088, 15.952], [0.227, 0.651, 5.956], [0.451, 7.987, 6.796], [4.494, 1.259, 5.492], [9.341, 4.94, 12.471], [9.208, 9.849, 9.979], [8.504, 4.58, 9.926], [2.829, 8.414, 9.319], [1.118, 1.472, 9.782], [6.012, 8.475, 11.875], [8.563, 2.838, 6.033], [2.837, 1.996, 11.613], [8.208, 5.837, 6.003], [6.952, 1.786, 10.209], [2.876, 1.287, 7.58], [5.453, 1.395, 12.358], [8.455, 3.114, 7.647], [5.592, 3.574, 5.899], [0.011, 6.452, 14.398], [9.53, 8.482, 6.242], [0.432, 0.506, 7.572], [6.58, 5.996, 5.956], [1.726, 0.815, 5.294], [1.826, 7.901, 10.483], [4.114, 5.325, 6.89], [0.811, 6.047, 8.583], [7.326, 1.817, 5.618], [7.286, 7.636, 11.302], [3.798, 9.954, 12.003], [4.096, 0.983, 11.471], [4.436, 8.52, 11.539], [1.43, 6.865, 7.331], [7.009, 1.929, 11.895], [1.761, 5.754, 6.18], [8.072, 4.772, 11.478], [1.057, 3.873, 10.45], [8.563, 4.352, 5.347], [3.648, 7.252, 12.2], [5.712, 1.647, 7.731], [4.328, 8.357, 9.924], [5.797, 2.002, 6.16], [8.547, 8.319, 12.11], [2.737, 7.598, 7.961], [9.898, 2.016, 5.652], [8.047, 3.108, 21.6], [9.521, 10.107, 22.984], [4.002, 0.568, 18.999], [9.523, 3.108, 22.984], [1.684, 8.357, 21.881], [6.9, 8.432, 19.808], [0.317, 4.856, 23.352], [2.797, 6.607, 21.597], [0.166, -0.003, 15.39], [5.518, 6.609, 21.403], [8.376, 1.359, 23.413], [3.124, 4.858, 23.411], [8.045, 6.611, 21.6], [0.642, 2.561, 17.33], [9.546, 1.122, 16.815], [2.736, 7.016, 18.75], [0.316, 8.358, 23.355], [1.6, 8.536, 14.606], [5.516, 10.108, 21.403], [5.652, 9.991, 19.261], [4.417, 8.088, 19.29], [10.21, 6.272, 19.363], [0.27, 3.107, 21.396], [5.565, 1.357, 23.36], [2.799, 3.108, 21.596], [8.376, 8.36, 23.413], [4.27, 3.106, 22.987], [9.413, 8.082, 19.465], [6.934, 1.359, 21.888], [3.123, 1.358, 23.41], [4.279, 5.642, 18.167], [2.092, 1.498, 14.374], [6.935, 4.858, 21.886], [4.02, 9.906, 14.914], [5.95, 6.704, 19.103], [2.108, 10.309, 18.853], [0.268, 10.106, 21.397], [6.804, 4.92, 19.663], [0.268, 6.608, 21.398], [8.377, 4.86, 23.412], [9.215, 10.01, 19.548], [6.932, 8.359, 21.89], [1.686, 4.856, 21.881], [5.555, 9.992, 17.235], [7.408, 2.99, 18.946], [4.559, 1.443, 17.057], [8.082, 2.63, 17.08], [4.268, 10.107, 22.987], [0.848, 6.688, 17.821], [9.33, 4.506, 19.047], [1.442, 5.004, 19.73], [1.408, 3.123, 15.454], [1.685, 1.358, 21.88], [9.521, 6.608, 22.984], [1.776, 8.468, 19.776], [5.565, 4.857, 23.357], [7.56, 2.026, 13.578], [4.268, 6.606, 22.987], [5.52, 3.107, 21.402], [7.639, 8.884, 16.451], [2.548, 0.448, 16.936], [9.889, 2.481, 15.18], [3.123, 8.358, 23.409], [8.179, 10.231, 17.886], [0.316, 1.358, 23.352], [6.859, 1.126, 19.787], [5.616, 2.76, 18.034], [9.286, 1.803, 19.236], [0.354, 3.09, 19.23], [2.796, 10.108, 21.597], [8.045, 10.109, 21.6], [5.564, 8.358, 23.362], [6.354, 0.185, 14.202], [10.24, 9.98, 12.681], [10.116, 8.549, 14.25], [4.727, 8.309, 15.979], [5.824, 4.467, 15.657], [6.414, 7.386, 17.287], [1.167, 6.141, 12.166], [4.162, 4.872, 16.376], [2.096, 4.96, 16.18], [0.2, 10.337, 18.211], [3.934, 6.486, 15.44], [1.577, 1.477, 19.799], [1.521, 6.864, 15.878], [5.748, 1.582, 15.448], [7.131, 2.988, 15.34], [8.149, 0.166, 15.309], [2.829, 8.145, 17.136], [9.607, 1.296, 13.63], [6.392, 8.766, 14.871], [7.105, 3.572, 11.862], [3.473, 3.0, 16.227], [2.174, -0.167, 15.166]]}, "run_times": ["melt and quench of 2 cells with the learned potential PET-MAD, 64 runs (166 atoms): 2,144 to 5,477 s each on 4 vCPUs (AMD EPYC, Intel Xeon).", "r²SCAN relaxation, 127 runs (166 atoms): 121 to 1,001 s each on 16 vCPUs (AMD EPYC, Intel Xeon).", "HSE06 single point, 4 runs (166 atoms): 422 to 528 s each on 16 vCPUs (AMD EPYC)."]}